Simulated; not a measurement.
{"formula": "MnSO4", "space_group": "Cmcm", "property": "relaxed structure and ground state", "method": {"name": "optB88-vdW", "program": "VASP 6.6.1", "in_general": "The crystal is relaxed with density functional theory in VASP, a plane-wave PAW code, using optB88-vdW, a nonlocal van der Waals functional, with spin. DFT starts from a learned potential's guess (PET-MAD or PET-OMat) where that lies near the starting structure, and from the starting structure too where the guess goes far. A few collinear magnetic orders are tried wherever a moment survives, and the relaxation keeps the starting symmetry unless such an order lowers it. All this is at 0 K, for perfectly ordered crystals, without zero-point energy, spin–orbit coupling or a Hubbard U. VASP gives the energies, forces and stresses, and our own optimiser moves the atoms and the cell, with the stress corrected for the finite cutoff.", "caveats": ["This functional's exchange is a GGA's, which makes a magnetic insulator's gap far too narrow, or closes it. In our test rev-vdW-DF2 gave NiCl₂ 1.0 eV, where HSE06 gave 4.2."]}, "notes": ["This functional's exchange is a GGA's, which makes a magnetic insulator's gap far too narrow, or closes it. In our test rev-vdW-DF2 gave NiCl₂ 1.0 eV, where HSE06 gave 4.2."], "values": {"volume_Å3_per_atom": 12.09, "density_g_per_cm3": 3.46, "formation_energy_eV_per_atom": -1.532, "band_gap_eV": 2.29, "least_direct_gap_eV": 2.36, "magnetic_order": "antiferromagnetic", "net_spin_moment_μB_per_formula_unit": 0.0, "largest_atomic_spin_moment_μB": 4.12}, "structure": {"cell": {"a": 5.335, "b": 8.054, "c": 6.752}, "sites": [["Mn", "4a", 0, 0, 0], ["S", "4c", 0, 0.3546, 0.25], ["O", "8f", 0, 0.2545, 0.0668], ["O", "8g", 0.2307, 0.4649, 0.25]], "relaxed_in": "optB88-vdW", "starting_structure": "a measured one from the Crystallography Open Database", "before_relaxation": {"space_group": "Cmcm", "cell": {"a": 5.267, "b": 8.046, "c": 6.848}, "sites": [["Mn", "4a", 0, 0, 0], ["S", "4c", 0, 0.35, 0.25], ["O", "8f", 0, 0.25, 0.058], ["O", "8g", 0.25, 0.469, 0.25]]}}, "measured": ["Measured at an unlisted temperature: a = 5.267 Å, b = 8.046 Å and c = 6.848 Å (Neues Jahrbuch für Mineralogie. Monatshefte, page 210, 1958; COD 1538523). The relaxed volume is the same. In the measured cell, the relaxed fractional coordinates put every atom within 0.11 Å of its measured place. One S atom's 4 nearest O in the measured crystal lie at a mean of 1.58 Å, and in the relaxed one the same atoms lie at a mean of 1.50 Å. Either the calculation or the measurement may be at fault, since published coordinates are often much less sure than the cell."], "notes_on_the_results": {"notes": ["Relaxed MnSO₄: space group Cmcm, 12 atoms in the primitive cell, 12.09 Å³ per atom, 3.46 g/cm³", "Neighbours: Mn has 6 O (2 at 2.10 and 4 at 2.23 Å) [MnO₆ octahedron, angles 80 to 100°]. S has 4 O (2 at 1.48 and 2 at 1.52 Å). O1 has 1 S at 1.48 Å and 1 Mn at 2.10 Å (S–O–Mn 136°). O2 has 1 S at 1.52 Å and 2 Mn at 2.23 Å. The shortest Mn–Mn distance is 3.38 Å.", "Formation energy: −1.532 eV per atom, from antiferromagnetic γ-Mn (space group I4/mmm, not its usual form), orthorhombic S₈ (space group Fddd) and O₂ molecules.", "Magnetism: antiferromagnetic, with no net moment. Spins are opposed in all of the Mn–Mn pairs at 3.38 Å and in none at 4.83 Å. The spins form alternating (001) layers, 3.4 Å apart. The moments within atomic spheres, whose radii are about 0.4 of each atom's shortest bond and so grow with it, are Mn ±4.12 μB.", "This is the lowest state found from nine collinear starts. On the structure relaxed from parallel spins, rougher runs with fewer k-points give the states these energies in meV per Mn, by the share of Mn–Mn pairs that are opposed: this order (all at 3.39 Å and none at 4.83 Å), −21; all at 3.39 Å and half at 4.83 Å, −19.5; half at 3.39 Å and half at 4.83 Å, −15.3; none at 3.39 Å and all at 4.83 Å, −12.9; parallel, 0. With each relaxed and with the full k-points, this state lies 22 meV per Mn below parallel spins. In the rougher runs, another order has nearly this one's energy, and a gap in optB88-vdW that is about 0.6 eV narrower. The list leaves out further states, from −12.3 up.", "Band gap (optB88-vdW): 2.29 eV, indirect, from the zone-boundary point k = (0.5, 0.5, 0.5) to the zone-boundary point k = (0, 1, 0.5). The least direct gap is 2.36 eV, at the zone-boundary point k = (0, 1, 0.5). Here k is in the reciprocal axes of the conventional cell."]}, "run_times": {"this_calculation": ["VASP, optB88-vdW single point, 5 runs (12 atoms, spin-polarised): from 49 s (32 k-points, light settings) to 3.0 min (144 k-points) on 16 vCPUs (AMD EPYC), summing to 8.1 min.", "VASP, optB88-vdW single point, 7 runs (24 atoms, 16 k-points, spin-polarised, light settings): 66 s to 1.7 min each on 32 vCPUs, summing to 10 min.", "The learned potential PET-OMat, finite-difference Hessian to precondition DFT's relaxation, 2 runs (12 atoms): 9 to 11 s each on 4 vCPUs (AMD EPYC).", "VASP, optB88-vdW relaxation, 2 runs (12 atoms, spin-polarised): 3.8 min (45 k-points, 4 steps) and 8.1 min (144 k-points, 3 steps) on 16 vCPUs (AMD EPYC).", "VASP, optB88-vdW single point with band energies (12 atoms, 144 k-points, bands at 180 k-points, spin-polarised): 6.9 min on 16 vCPUs (AMD EPYC).", "Together these used 13 vCPU-hours."]}}